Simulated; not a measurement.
{"formula": "HgCdRe2O8", "space_group": "C2/m", "property": "band gap", "method": {"name": "HSE06, without phonons or spin–orbit coupling, but for the values that name the coupling", "program": "dft", "known_error": "In our tests on 25 oxides of early transition metals to which it gave 2 to 4 eV, HSE06 missed the measured gap, mostly an edge of absorption, by 0.4 eV on average, and was usually too wide."}, "notes": ["HSE06's band edges were sought on its k-mesh, at points where the ground state's bands lie at or near their edges, and where its own levels pointed to a narrower gap. So a place that symmetry doesn't fix is usually taken from those bands, and is only rough.", "The change that spin–orbit coupling makes to the gap is from HSE06 made self-consistent with it.", "Coordinates of k are in the reciprocal axes of the conventional cell."], "caution": "The crystal's structure or ground state is in some doubt; see the notes after the results.", "values": {"band_gap_eV": 3.58, "gap_type": "indirect", "valence_top_at": "near k = (0.06, 0.62, −0.06)", "conduction_bottom_at": "zone-boundary point k = (1, 0, 0)", "least_direct_gap_eV": 3.65, "least_direct_gap_at": "near k = (0, 0.67, 0)", "band_gap_with_spin_orbit_eV": 3.52, "least_direct_gap_with_spin_orbit_eV": 3.61}, "structure": {"cell": {"a": 10.558, "b": 6.247, "c": 7.625, "beta": 119.53}, "sites": [["Hg", "2a", 0, 0, 0], ["Cd", "2d", 0, 0.5, 0.5], ["Re", "4i", 0.2467, 0, 0.7518], ["O", "4i", 0.3657, 0, 1.0041], ["O", "4i", 0.3413, 0, 0.6196], ["O", "8j", 0.1387, 0.227, 0.691]], "relaxed_in": "r²SCAN+rVV10", "starting_structure": "a calculated one from the Alexandria database"}, "ground_state": {"method": "r²SCAN+rVV10", "program": "dft", "energy_above_hull_meV_per_atom": 47, "band_gap_eV": 3.08, "band_gap_with_spin_orbit_eV": 3.01, "magnetic_order": "none"}, "notes_on_the_results": {"notes": ["The remaining notes are on the crystal's structure and ground state.", "The crystal's relaxation moved far from the starting structure."]}, "run_times": {"this_property": ["HSE06 single point with band energies, 2 runs (12 atoms): 20 s (18 k-points, bands at 2 k-points) and 35 s (3×3×3 k-mesh, bands at 6 k-points) on 16 vCPUs (Intel Xeon).", "HSE06+SOC single point with band energies (12 atoms, 18 k-points, bands at 2 k-points): 49 s on 16 vCPUs (AMD EPYC).", "Together these used 28 vCPU-minutes."]}}